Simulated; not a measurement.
{"material": "amorphous Si₇₀Ca₃₀ oxide", "nominal_atomic_percent": {"Ca": 11.11, "O": 62.96, "Si": 25.93}, "how_its_cells_were_made": "The learned potential PET-MAD-S 1.6 cooled 6 melts of about 100 atoms (starting temperature 3900 to 4500 K) at 85 to 98 K/ps, with its pressure corrected to DFT's, to 45% of their starting temperature, and then to 300 K in a few ps. VASP, in r²SCAN+rVV10 without spin, then relaxed each glass's atoms and volume at 0 K. Springs kept the hot anions from pairing. So fast a quench leaves more disorder than a real glass has, and the composition may really crystallise or unmix.", "cell": "Number 2 of 6. One cell's values scatter about the glass's.", "atoms_in_the_cell": {"Ca": 11, "O": 63, "Si": 26}, "structure": {"method": "A learned potential's quench, last relaxed in r²SCAN+rVV10 by our DFT code.", "cubic_cell_side_angstrom": 11.406, "positions_angstrom": {"Ca": [[8.28, 5.09, 3.41], [8.04, 5.86, 7.56], [11.28, 3.19, 8.57], [4.15, 10.44, 10.23], [4.33, 7.08, 10.36], [7.7, 8.5, 10.02], [9.43, 5.15, 10.81], [1.59, 4.72, 11.33], [0.93, 4.84, 5.08], [0.67, 1.59, 5.45], [5.4, 9.16, 7.39]], "O": [[1.87, 9.32, 3.76], [1.68, 2.67, 10.27], [0.27, 9.83, 10.82], [4.5, 11.12, 8.04], [0.64, 7.8, 9.43], [2.57, 5.99, 9.46], [4.87, 7.65, 3.9], [1.74, 3.02, 4.03], [9.48, 6.93, 1.89], [7.75, 2.71, 3.06], [2.44, 6.8, 4.41], [0.15, 7.75, 5.01], [2.1, 0.45, 7.15], [8.76, 0.32, 3.77], [11.32, 0.0, 8.4], [2.11, 9.99, 9.02], [9.91, 2.91, 10.36], [7.46, 8.25, 7.1], [5.86, 3.11, 9.7], [4.08, 1.8, 11.09], [11.1, 0.93, 0.3], [9.08, 9.95, 5.69], [11.19, 5.32, 0.91], [4.14, 2.3, 7.82], [0.76, 9.46, 6.86], [11.11, 10.79, 4.28], [5.32, 3.23, 5.15], [4.92, 6.91, 1.25], [3.84, 8.14, 6.3], [2.17, 2.33, 1.45], [1.89, 0.56, 3.48], [0.06, 5.25, 9.36], [4.76, 4.45, 0.19], [8.89, 3.76, 7.67], [2.79, 8.64, 11.01], [5.5, 5.25, 2.8], [8.39, 2.31, 5.46], [7.06, 5.32, 5.35], [0.63, 7.29, 2.5], [8.1, 6.45, 9.62], [0.54, 10.42, 1.84], [2.14, 0.18, 11.39], [8.7, 1.62, 0.93], [10.59, 5.29, 3.59], [5.73, 4.43, 7.43], [2.85, 5.18, 1.78], [4.05, 0.92, 5.61], [6.79, 2.02, 7.52], [0.4, 3.32, 6.49], [9.04, 9.95, 8.29], [7.99, 8.91, 0.76], [10.04, 7.85, 7.06], [7.22, 7.37, 2.82], [4.09, 1.94, 3.2], [6.28, 2.41, 0.85], [4.36, 5.62, 5.55], [6.3, 0.95, 4.35], [8.15, 4.33, 1.17], [9.19, 9.18, 3.17], [9.21, 0.34, 10.07], [1.0, 6.66, 7.21], [5.46, 8.8, 9.59], [9.27, 1.13, 7.53]], "Si": [[1.48, 8.94, 10.17], [9.69, 11.41, 8.59], [10.89, 6.13, 2.24], [8.34, 2.41, 7.1], [1.3, 7.8, 3.85], [1.03, 10.62, 3.33], [1.23, 10.65, 7.85], [5.24, 2.95, 11.17], [4.93, 1.79, 4.57], [2.45, 1.8, 11.33], [0.62, 11.06, 0.38], [1.12, 6.33, 8.86], [3.9, 7.12, 5.13], [3.76, 0.83, 7.21], [8.85, 8.98, 6.96], [8.48, 8.2, 2.05], [4.38, 5.29, 1.56], [5.69, 6.92, 2.73], [0.19, 7.94, 6.61], [5.66, 4.69, 5.78], [9.72, 1.54, 11.1], [7.75, 2.83, 1.42], [9.51, 10.36, 4.19], [2.47, 2.06, 3.02], [7.8, 1.54, 4.18], [5.6, 2.96, 8.11]]}}, "density": {"method": "The volume that VASP's r²SCAN+rVV10 gave after the learned potential's quench.", "known_error": "It was 4% from the measured density (root mean square) in 45 oxide glasses and dense films.", "g_per_cm3": 2.44}, "thermal_conductivity": {"method": "Calculated by the harmonic theory of Allen and Feldman, in r²SCAN+rVV10 without spin, by our plane-wave PAW DFT code. That relaxed the cell's atoms again at its volume, to 0.003 eV/Å, and found its force constants by perturbation theory, at 500 eV and Γ. They were interpolated to 4×4×4 wavevectors, with the long-ranged forces of the Born charges. A mode's diffusivity sums its couplings to the others by the heat flux, and we gave that sum's delta function a Gaussian's standard deviation of 1.4 meV, which is four spacings of the lower half of the modes. The modes have Bose–Einstein statistics, and the structure is frozen at every temperature. Anharmonicity, the long free paths of sound waves, any electrons' heat and a film's interfaces are left out.", "known_error": "It usually reads low, and it failed its check on films. For about 55 bulk oxide glasses at room temperature, it gave a median 0.8 of the measured value, and 0.65 to 1.1 for eight in ten. About a quarter of those were measured as diffusivities, which we multiplied by our own heat capacities. For 19 oxide and nitride films the median was 0.8 too, but that range was 0.5 to 1.6, and it predicted the changes between one laboratory's films no better than assuming none. In–Zn and In–Ga–Zn oxides read 0.45 to 0.75, and no oxide of Hf or Zr could be checked. Other temperatures are nearly unchecked, and the cold values can be much lower still, as Si₃N₄'s was at 100 K.", "at_300_k_w_per_m_k": 0.812, "along_x_y_and_z_at_300_k_w_per_m_k": [0.836, 0.693, 0.908], "by_temperature_w_per_m_k": {"100 K": 0.428, "150 K": 0.583, "200 K": 0.686, "250 K": 0.759, "300 K": 0.812, "400 K": 0.884, "500 K": 0.929, "600 K": 0.959}}, "dielectric_response": {"method": "Perturbation theory in r²SCAN+rVV10 by our DFT code, on a shifted 2×2×2 mesh, with the ions' part from the harmonic modes at Γ. One soft mode can dominate that part in a cell.", "known_error": "These weren't themselves checked against measurements. In 356 oxide cells both constants were a median 2% above those of a method in VASP, whose static constant erred by about 25% against measured oxides. That one was 1.6 to 1.8 times too high for five of nine films with much La or Zr, and only 0.4 to 0.6 of the four highest measured constants, those of Nb₂O₅, SrTa₂O₆, LaLuO₃ and a bismuth borate.", "electronic_dielectric_constant": 2.39, "static_dielectric_constant": 5.64, "mean_born_charges_e": {"Ca": 2.24, "O": -1.7, "Si": 3.16}}, "run_times": ["r²SCAN+rVV10 relaxation, perturbation theory with a field and Allen–Feldman sums in our DFT code (100 atoms): 469 s on 16 vCPUs (AMD EPYC)."]}